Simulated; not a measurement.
{"formula": "Hf2CuZn3", "space_group": "Pmm2", "property": "electric field gradients and quadrupole couplings", "method": {"name": "r²SCAN", "program": "dft", "known_error": "In our tests on 74 crystals, 83 quadrupole couplings of various elements lay typically 10% from the measured ones, and within 25% four times in five, though small ones can be far off."}, "notes": ["The gradients are for atoms at rest. Vzz is the tensor's principal value of largest size. A coupling is the size of eQVzz/h, for the isotope's tabulated quadrupole moment Q (Stone, IAEA, INDC(NDS)-0833, 2021). A site's number counts its element's sites in the structure's order.", "Spin–orbit coupling is left out, which can move the gradients at and beside Hf. In our tests it moved some heavy elements' by next to nothing, and Bi's in Bi₂Se₃ by over half."], "structure": {"cell": {"a": 3.088, "b": 4.252, "c": 7.375}, "sites": [["Hf", "1a", 0, 0, 0], ["Hf", "1b", 0, 0.5, 0.4806], ["Cu", "1c", 0.5, 0, 0.3247], ["Zn", "1c", 0.5, 0, 0.6562], ["Zn", "1d", 0.5, 0.5, 0.1565], ["Zn", "1d", 0.5, 0.5, 0.8219]], "relaxed_in": "r²SCAN", "starting_structure": "a calculated one from the Alexandria database"}, "values": {"sites": {"Hf1": {"Vzz_1e21_V_per_m2": -27.3, "asymmetry": 0.04, "isotope": "177Hf", "quadrupole_coupling_size_MHz": 2221, "highest_NQR_line_MHz": 476}, "Hf2": {"Vzz_1e21_V_per_m2": -23.6, "asymmetry": 0.08, "isotope": "177Hf", "quadrupole_coupling_size_MHz": 1922, "highest_NQR_line_MHz": 412}, "Cu": {"Vzz_1e21_V_per_m2": 5.63, "asymmetry": 0.04, "Vzz_axis": "along a", "isotope": "63Cu", "quadrupole_coupling_size_MHz": 30.0, "highest_NQR_line_MHz": 15.0}, "Zn1": {"Vzz_1e21_V_per_m2": 6.51, "asymmetry": 0.23, "isotope": "67Zn", "quadrupole_coupling_size_MHz": 19.2, "highest_NQR_line_MHz": 5.7}, "Zn2": {"Vzz_1e21_V_per_m2": 6.57, "asymmetry": 0.3, "isotope": "67Zn", "quadrupole_coupling_size_MHz": 19.4, "highest_NQR_line_MHz": 5.72}, "Zn3": {"Vzz_1e21_V_per_m2": 5.57, "asymmetry": 0.09, "isotope": "67Zn", "quadrupole_coupling_size_MHz": 16.4, "highest_NQR_line_MHz": 4.92}}}, "ground_state": {"method": "r²SCAN", "program": "dft", "energy_above_hull_meV_per_atom": 38, "magnetic_order": "none"}, "notes_on_the_results": {"notes": ["By Löwdin's projections, Cu's d orbitals hold 9.67 electrons, and dxy + dx²−y² − (dxz + dyz)/2 − dz² is −0.03, with z along the axis of Vzz. These counts move charge from anions to cations, so they compare only between sites with like neighbours, and to about 0.03 electron. A positive imbalance makes Vzz more positive, but uneven p orbitals, which aren't counted, often outweigh it.", "At Hf1, Hf2, Zn1, Zn2 and Zn3, a coarser mesh of k-points may change the gradient by up to a quarter, or by 0.04 × 10²¹ V/m² where it is small."]}, "run_times": {"this_property": ["r²SCAN single point with electric field gradients (6 atoms, 3,952 k-points): 43 s on 16 vCPUs (AMD EPYC).", "r²SCAN single point with electric field gradients (6 atoms, 1,980 k-points): 74 s on 4 vCPUs (AMD EPYC).", "r²SCAN single point (6 atoms, 880 k-points): 61 s on 4 vCPUs (AMD EPYC).", "Together these used 20 vCPU-minutes."]}}